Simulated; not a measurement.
{"formula": "NbPt3", "space_group": "P2_1/m", "property": "relaxed structure and ground state", "method": {"name": "PBE0", "program": "dft", "in_general": "The crystal is relaxed with density functional theory in a plane-wave PAW code, using PBE0, a hybrid functional with a quarter of exact exchange, with spin. DFT starts from a learned potential's guess (PET-MAD or PET-OMat) where that lies near the starting structure, and from the starting structure too where the guess goes far. A few collinear magnetic orders are tried wherever a moment survives, and the relaxation keeps the starting symmetry unless such an order lowers it. All this is at 0 K, for perfectly ordered crystals, without zero-point energy, spin–orbit coupling, a Hubbard U or long-range dispersion forces. Here r²SCAN relaxes each crystal first and searches its magnetic orders. PBE0 then relaxes it again on a coarser k-mesh, and its energy is corrected to the usual mesh by the change that r²SCAN shows between the two. In HSE06, where we tested it, that leaves an error of about 2 meV per atom in an insulator, and up to 20 in a metal. Where both functionals give a crystal no moments and a gap of over 0.15 eV, and r²SCAN shows that the coarser mesh displaces its structure, that is corrected in the same way."}, "notes": ["PBE0 began from r²SCAN's result, and ran on a coarser k-mesh. Its energy is corrected to the usual mesh by the change that r²SCAN shows between the two, which in a metal leaves it uncertain by 5 to 20 meV per atom."], "structure": {"cell": {"a": 4.881, "b": 5.548, "c": 9.312, "beta": 100.74}, "sites": [["Nb", "2e", 0.1178, 0.25, 0.3781], ["Nb", "2e", 0.2872, 0.25, 0.8727], ["Pt", "2e", 0.7087, 0.25, 0.1298], ["Pt", "2e", 0.8943, 0.25, 0.6253], ["Pt", "4f", 0.2089, 0.0017, 0.1221], ["Pt", "4f", 0.3811, 0.5014, 0.6256]], "relaxed_in": "PBE0", "starting_structure": "a calculated one from the Materials Project", "before_relaxation": {"space_group": "P2_1/m", "cell": {"a": 4.908, "b": 5.582, "c": 9.37, "beta": 100.65}, "sites": [["Nb", "2e", 0.1201, 0.25, 0.3779], ["Nb", "2e", 0.2867, 0.25, 0.8724], ["Pt", "2e", 0.7069, 0.25, 0.1278], ["Pt", "2e", 0.8907, 0.25, 0.6246], ["Pt", "4f", 0.2083, 0.0016, 0.1228], ["Pt", "4f", 0.3809, 0.5009, 0.6259]]}}, "values": {"volume_Å3_per_atom": 15.48, "density_g_per_cm3": 18.18, "formation_energy_eV_per_atom": -0.82, "band_gap_eV": 0.0, "magnetic_order": "none"}, "notes_on_the_results": {"notes": ["Relaxed NbPt₃: space group P2_1/m, 16 atoms in the primitive cell, 15.48 Å³ per atom, 18.18 g/cm³", "Neighbours: Nb1 has 12 Pt at 2.72 to 2.86 Å [anticuboctahedron]. Nb2 has 12 Pt at 2.71 to 2.85 Å [cuboctahedron]. Pt1 has 4 Nb (1 at 2.76, 2 at 2.77 and 1 at 2.85 Å) and 8 Pt (2 at 2.77, 2 at 2.79 and 4 at 2.82 Å) [cuboctahedron]. Pt2 has 4 Nb (1 at 2.71, 1 at 2.72 and 2 at 2.77 Å) and 8 Pt at 2.75 to 2.87 Å [anticuboctahedron]. Pt3 has 8 Pt at 2.76 to 2.86 Å and 4 Nb at 2.79 to 2.86 Å [cuboctahedron]. Pt4 has 8 Pt at 2.75 to 2.87 Å and 4 Nb (2 at 2.79, 1 at 2.80 and 1 at 2.81 Å) [anticuboctahedron]. The shortest Nb–Nb distance is 3.89 Å.", "Formation energy: −0.820 eV per atom, from bcc Nb (space group Im-3m) and fcc Pt (space group Fm-3m, ferromagnetic in the lowest state that our search found in PBE0, unlike the real metal).", "Magnetism: no moments. No lower state with moments came from a search in r²SCAN, or from a start with high spins in PBE0.", "r²SCAN had relaxed the crystal to 15.65 Å³ per atom.", "Band gap (PBE0): none, so it is a metal."]}, "run_times": {"this_calculation": ["r²SCAN single point, 3 runs (16 atoms): from 13 s (140 k-points, light settings) to 46 s (60 k-points) on 4 vCPUs, summing to 78 s.", "r²SCAN single point, 11 runs: from 6 s (16 atoms, 168 k-points, light settings) to 32 s (32 atoms, 84 k-points, spin-polarised, light settings) on 16 vCPUs (AMD EPYC), summing to 3.4 min.", "r²SCAN relaxation (16 atoms, 168 k-points, 5 steps): 29 s on 16 vCPUs (AMD EPYC).", "PBE0 single point (16 atoms, 60 k-points): 2.6 min on 16 vCPUs (AMD EPYC).", "PBE0 single point, 2 runs (16 atoms, 60 k-points, spin-polarised): 6.5 to 15 min each on 32 vCPUs.", "PBE0 relaxation (16 atoms, 60 k-points, 5 steps): 9.8 min on 16 vCPUs (AMD EPYC).", "Together these used 16 vCPU-hours."]}}